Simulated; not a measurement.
{"formula": "Sr3SiO", "space_group": "Pnma", "property": "point defect", "of": {"defect": "La on Sr's site", "site": ["Sr", "4c", 0.0069, 0.25, 0.0559]}, "method": {"name": "HSE06 supercell at one k-point, with the atoms held where r²SCAN+rVV10 left them after a search in PBEsol, and corrected for its size", "program": "VASP 6.6.1, with our DFT code for the band gap and the permittivities, and pydefect 0.10.1 for the correction", "known_error": "Twenty donors' levels were 0.13 eV from measured ones on average, but the eight deeper than 0.1 eV were 0.3 off and the worst 1.2."}, "notes": ["Only the nearest neighbours are listed, so longer bonds may be left out.", "A shallow level's depth isn't the hybrid's own, since the model takes its mass and permittivity from the study in r²SCAN."], "caution": "Some of these results are doubtful; see the notes after them.", "structure": {"cell": {"a": 7.099, "b": 10.046, "c": 7.103}, "sites": [["Sr", "4c", 0.0069, 0.25, 0.0559], ["Sr", "8d", 0.2237, 0.0289, 0.7234], ["Si", "4c", 0.4811, 0.25, -0.0042], ["O", "4a", 0, 0, 0]], "relaxed_in": "r²SCAN+rVV10", "starting_structure": "a measured one from the Crystallography Open Database"}, "values": {"host_band_gap_eV": 0.7, "stable_charges": [1, 0], "transition_levels": [{"charges": "+1/0", "above_valence_band_eV": 0.7, "below_conduction_band_eV": 0.0, "kind": "shallow donor"}]}, "ground_state": {"method": "r²SCAN+rVV10", "program": "our DFT code", "energy_above_hull_meV_per_atom": 0, "magnetic_order": "none"}, "notes_on_the_results": {"notes": ["Charges from +1 to −1 were calculated, in a supercell of 60 atoms whose images lie 10.0 Å apart. There, at one mean-value k-point, away from Γ, VASP relaxed nine defect structures with PBEsol, and then, with r²SCAN+rVV10, the best at each charge that the defect held. A relaxation stops, often at its first step in the second functional, once it is predicted to gain under 4 meV more in the first or 8 meV in the second, and that gain is counted. One that runs out of steps may have up to 50 meV left. The size correction (after Kumagai and Oba) uses a static permittivity of 24 to 28 by axis, from our DFT code's perturbation theory with r²SCAN. That functional gives this crystal a direct gap of only 0.50 eV, so the permittivity is a rough one, from a coarse k-mesh that avoids the points of high symmetry. Of two sites it is on the one that is lowest at a charge of +1, by 0.01 eV in PBEsol. Its other charges were started only there, and on another site its levels may differ.", "VASP then ran HSE06 on two of the defect's structures and on the perfect cell, with the atoms held. Those are the states that were stable in r²SCAN or might become so, and the hybrid hasn't tested any other charge. The valence-band top is the perfect cell's highest level, moved by r²SCAN's step from its k-point to the true top, and the gap of 0.7 eV is HSE06's by our DFT code.", "As the Fermi level rises through the gap, the defect's charge goes from +1 to 0. (+1/0) is shallow: no deeper state of its electron was found, and a hydrogen-like model with a calculated band mass of 0.23 free-electron masses binds it by under 0.01 eV. No negative state was found to be stable in the gap.", "Counting from the valence-band top, the study from r²SCAN+rVV10's energies, in the same gap, has (+1/0) shallow, under 0.01 eV from the conduction-band bottom by a hydrogen-like model.", "At a charge of +1, it has 2 O at 2.43 Å and 2 Si at 3.07 to 3.20 Å, where Sr had 2 O at 2.54 Å and 2 Si at 3.19 to 3.39 Å.", "Where La has a partly filled d or f shell, its levels are less sure, since its structures and spins are r²SCAN's, and a hybrid too can misplace such a shell. At a charge of −1 the extra electrons spread widely from each of the search's usual starting structures that settled in PBEsol, whose conduction band lies too low. So three distorted starting structures were relaxed again at a k-point where that band lies 0.38 eV higher. None gave a settled structure with those electrons localised in the gap. A DX centre isn't ruled out.", "The remaining notes are on the crystal's structure and ground state.", "In r²SCAN+rVV10, a gap as narrow as this crystal's is often half the real one, or less."]}, "run_times": {"this_property": ["Our DFT code, r²SCAN single point, 2 runs (20 atoms): 13 s (24 k-points) and 24 s (72 k-points) on 4 vCPUs (AMD EPYC).", "Our DFT code, r²SCAN single point with band energies (20 atoms, 54 k-points, bands at 74 k-points): 15 s on 16 vCPUs (AMD EPYC).", "Our DFT code, r²SCAN single point with band energies, 2 runs (20 atoms): 17 s (54 k-points, bands at 5 k-points) and 17 s (32 k-points, bands at 4 k-points) on 4 vCPUs (AMD EPYC).", "Our DFT code, HSE06 single point (20 atoms, 32 k-points): 62 s on 32 vCPUs (AMD EPYC).", "Our DFT code, r²SCAN DFPT permittivity and Born charges with their ground state (20 atoms, 3×3×3 k-mesh): 3.2 min on 16 vCPUs (AMD EPYC).", "Our DFT code, r²SCAN DFPT Γ-point phonons with their ground state (20 atoms, 3×3×3 k-mesh): 28 min on 16 vCPUs (AMD EPYC).", "pydefect, finite-size charge corrections, 10 runs: 2 to 3 s each on 4 vCPUs (AMD EPYC), summing to 26 s.", "Its runs, timed or not, include those on the perfect crystal, and the semilocal search for the defect's structures."]}}